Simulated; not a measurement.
{"formula": "YZn", "space_group": "Pnma", "property": "Bader charges", "method": {"name": "r²SCAN, with Bader's analysis of the density", "program": "our DFT code", "known_error": "In our tests on over 100 crystals, our DFT code's and VASP's mean charges of an element differed by 0.01 e in the median, and by about 0.3 e at most, in perchlorates, where our DFT code's match a calculation with all the electrons."}, "notes": ["A Bader charge is not an oxidation state: in a salt it's usually smaller, and in an alloy it also counts how the atoms share the space.", "Our own script averages the atoms' charges, and gives any maximum of the density on a bond between two like atoms of a non-metal or metalloid to those atoms.", "Electrons between the atoms, as in an electride, count as an atom's unless the density has a maximum there."], "caution": "The crystal's structure or ground state is in some doubt; see the notes after the results.", "structure": {"cell": {"a": 6.931, "b": 4.501, "c": 5.993}, "sites": [["Y", "4c", 0.1696, 0.25, 0.1331], ["Zn", "4c", 0.0412, 0.25, 0.6292]], "relaxed_in": "r²SCAN", "starting_structure": "a calculated one from the Open Quantum Materials Database"}, "values": {"mean_charges_e": {"Y": 1.45, "Zn": -1.45}, "mean_basin_volumes_Å3": {"Y": 18.8, "Zn": 27.9}}, "ground_state": {"method": "r²SCAN", "program": "our DFT code", "energy_above_hull_meV_per_atom": 26, "magnetic_order": "ferromagnetic"}, "notes_on_the_results": {"notes": ["The remaining notes are on the crystal's structure and ground state.", "The crystal lies 26 meV per atom above another structure of this formula, a measured one (COD 1541248) in space group Pm-3m.", "DFT often gives a metal weak moments that the real one lacks, so this one's may not be real."]}, "run_times": {"this_property": ["Our DFT code, r²SCAN single point with Bader charges (8 atoms, 480 k-points, spin-polarised): 30 s on 16 vCPUs (AMD EPYC)."]}}